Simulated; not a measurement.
{"formula": "BaSrLaBiO6", "space_group": "Pc", "property": "relaxed structure and formation energy", "method": {"name": "r²SCAN", "program": "dft", "known_error": "On oxides and halides in our tests, it missed measured formation enthalpies by 0.07 eV per atom and volumes by 1% on average. Its competing phases and elements may have used any of our builds. Put on one zero, their energies agreed within 0.13 meV per atom in nine of ten, but about one magnetic run in fifty ended in another state."}, "notes": ["A learned potential took the relaxation's first steps, and DFT finished it. No distortion of lower symmetry was looked for, except any that an order of spins or orbitals brings, so the crystal may be unstable against one.", "The values with spin–orbit coupling rest on a further run, with no atom moved. All the others leave it out. In our tests on four compounds of Pb, formation energies lay 0.12 eV per atom below measured enthalpies on average without the coupling, and 0.03 below with it.", "The hull is built from a list of measured and predicted phases of these elements, in the same method. Most of those were relaxed by a learned potential and then loosely by DFT, which in a few left the potential's cell as it was.", "Without spin–orbit coupling, which lowers free atoms of Tl, Pb, Bi and Po, the cohesive energy is too high.", "A label such as O1 counts that element's sites, in the structure's order.", "The relaxed crystal is itself among the listed phases, one from the Materials Project.", "The gap in r²SCAN is typically 20 to 30% too narrow, by our tests."], "structure": {"cell": {"a": 6.045, "b": 6.257, "c": 10.532, "beta": 124.62}, "sites": [["Ba", "2a", 0, 0.2166, 0], ["Sr", "2a", 0.2602, 0.2383, 0.7494], ["La", "2a", 0.5291, 0.3094, 0.4981], ["Bi", "2a", 0.7621, 0.2486, 0.2526], ["O", "2a", 0.1256, 0.2111, 0.4774], ["O", "2a", 0.4427, 0.3119, 0.0219], ["O", "2a", 0.5385, 0.0762, 0.3159], ["O", "2a", 0.6251, 0.4918, 0.8207], ["O", "2a", 0.8494, 0.0417, 0.6842], ["O", "2a", 0.9787, 0.456, 0.2049]], "relaxed_in": "r²SCAN", "before_relaxation": {"source": "a calculated one from the Alexandria database", "space_group": "Pc", "cell": {"a": 6.109, "b": 6.326, "c": 10.648, "beta": 124.41}, "sites": [["Ba", "2a", 0, 0.2151, 0], ["Sr", "2a", 0.262, 0.2395, 0.7496], ["La", "2a", 0.5335, 0.3087, 0.4985], ["Bi", "2a", 0.7629, 0.2496, 0.2524], ["O", "2a", 0.1324, 0.2097, 0.477], ["O", "2a", 0.4393, 0.3175, 0.0212], ["O", "2a", 0.5391, 0.0749, 0.3173], ["O", "2a", 0.6267, 0.4928, 0.8251], ["O", "2a", 0.8492, 0.0431, 0.6816], ["O", "2a", 0.9736, 0.4611, 0.2005]]}}, "values": {"formation_energy_eV_per_atom": -2.573, "energy_above_hull_meV_per_atom": 24, "cohesive_energy_eV_per_atom": 5.28, "band_gap_eV": 2.74, "gap_is_direct": false, "least_direct_gap_eV": 2.91, "density_g_per_cm3": 6.77, "volume_Å3_per_atom": 16.39, "magnetic_order": "none", "formation_energy_with_spin_orbit_eV_per_atom": -2.527, "band_gap_with_spin_orbit_eV": 2.77, "least_direct_gap_with_spin_orbit_eV": 2.93, "dimensions_of_bonding": 3, "is_polar": true, "nearest_neighbours_Å": {"Bi–O": 2.1, "La–O": 2.4, "Sr–O": 2.42, "Ba–O": 2.61}, "neighbours": {"Ba": "8 O at 2.61 to 3.18 Å [1 more O at 3.56 Å]", "Sr": "6 O at 2.42 to 2.50 Å [SrO₆ octahedron, angles 78 to 97°]", "La": "7 O (6 at 2.40 to 2.75 and 1 at 3.13 Å) [1 more O at 3.31 Å]", "Bi": "6 O at 2.10 to 2.14 Å [BiO₆ octahedron, angles 81 to 98°]", "O1, O2 and O4": "1 Bi at 2.11 to 2.14 Å, 1 La at 2.40 to 2.57 Å, 1 Sr at 2.46 to 2.50 Å and 1 Ba at 2.61 to 2.83 Å", "O3 and O5": "1 Bi at 2.11 to 2.13 Å, 1 Sr at 2.42 to 2.49 Å, 1 La at 2.44 to 2.47 Å and 2 Ba at 2.96 to 3.18 Å", "O6": "1 Bi at 2.10 Å, 1 Sr at 2.42 Å, 1 Ba at 2.69 Å and 2 La at 2.75 and 3.13 Å"}, "shortest_distances_of_other_pairs_Å": {"La–Bi": 3.54, "Sr–La": 3.56, "Ba–Sr": 3.58, "Ba–Bi": 3.62}, "lowest_mixture_of_other_formulas": [{"formula": "Ba2LaBiO6", "space_group": "C2/m", "share_of_atoms": 0.5, "formation_energy_eV_per_atom": -2.599, "structure_is_from": "the Materials Project"}, {"formula": "Sr2LaBiO6", "space_group": "P2_1/c", "share_of_atoms": 0.5, "formation_energy_eV_per_atom": -2.594, "structure_is_from": "the Materials Project"}], "energy_above_that_mixture_meV_per_atom": 24}, "notes_on_the_results": {"notes": ["Through its 8 O, Ba shares faces with 1 Sr and 1 Bi, edges with 2 Sr, 3 La and 2 Bi, and corners with 4 Ba, 1 Sr, 3 La and 1 Bi. Through its 6 O, Sr shares faces with 1 Ba and 1 La, edges with 2 Ba and 1 La, and corners with 1 Ba, 2 La and 6 Bi. Through its 7 O, La shares a face with 1 Sr, edges with 3 Ba, 1 Sr and 3 Bi, and corners with 3 Ba, 2 Sr, 2 La and 1 Bi. Through its 6 O, Bi shares a face with 1 Ba, edges with 2 Ba and 3 La, and corners with 1 Ba, 6 Sr and 1 La.", "The formation energy is relative to bcc Ba, fcc Sr (ferromagnetic in r²SCAN, unlike the real metal; the moments lower that metal by about 8 meV per Sr atom), double hcp La, rhombohedral Bi and O₂ molecules.", "Another structure of this formula, one from the Materials Project in space group P-1, lies 13 meV per atom below the crystal. That structure has a formation energy of −2.586 eV per atom and 16.5 Å³ per atom, and is listed with 20 atoms in its primitive cell. On its own mesh of k-points, that structure's gap is 2.6 eV in r²SCAN.", "No moments survive from a start with parallel spins.", "The band gap is indirect, from the zone-boundary point k = (0.5, 0, 0) to Γ. The least direct gap lies at Γ. Here k is in the reciprocal axes of the conventional cell."]}, "run_times": {"relaxation_and_ground_state": ["The learned potential PET-MAD, first guess at the structure, which DFT may not use (20 atoms): 11 s on 4 vCPUs (AMD EPYC).", "r²SCAN single point, 2 runs (20 atoms): 15 s (24 k-points) and 35 s (36 k-points, spin-polarised) on 4 vCPUs (AMD EPYC).", "r²SCAN single point (20 atoms, 120 k-points): 15 s on 16 vCPUs (AMD EPYC).", "r²SCAN relaxation (20 atoms, 36 k-points, 5 steps): 13 s on 16 vCPUs (AMD EPYC).", "r²SCAN single point with band energies, 2 runs (20 atoms, 36 k-points): 12 s (bands at 26 k-points) and 20 s (bands at 78 k-points) on 16 vCPUs (AMD EPYC).", "r²SCAN single point with band energies (20 atoms, 36 k-points, bands at 11 k-points): 24 s on 4 vCPUs (AMD EPYC).", "r²SCAN+SOC single point with band energies (20 atoms, 24 k-points, bands at 13 k-points): 25 s on 16 vCPUs (AMD EPYC).", "Together these used 28 vCPU-minutes."]}}